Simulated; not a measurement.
{"material": "amorphous SiO₂/largely crystalline HfO₂ with an oxide layer of 75% Nb and 25% Y", "family": "dipole layers between amorphous silica and largely crystalline hafnia", "design": {"dopant": "Y", "codopant": "Nb", "share": 75}, "added_cations_1e14_per_cm2": {"Nb": 5.44, "Y": 1.81}, "method": "Learned potentials made this structure. NEP89 quenched the two films, and PET-MAD relaxed them, and then, with every mass set to 25 u, melted the middle of the stack at 5000 K, held it at 3200 K for 4.5 ps, cooled it to 1400 K in 9 ps and then to 100 K, and relaxed it. r²SCAN at 500 eV (PAW, Γ point, dipole correction) then relaxed it for up to 12 steps, towards 0.12 eV/Å. Atoms tagged 0 stayed where the potentials put them, and those tagged 2 moved as one body. The undoped stacks' and crystalline oxides' values were calculated beforehand in the DFT code, with the same PAW files. A threshold shift is the vacuum step of a blank, which is the same stack with a layer of HfO₂, less this stack's.", "check_against_measurements": "This method missed its check: for six elements, differences between mean shifts were 0.32 V off, where 0.25 was allowed and predicting no change gives 0.44. That supports a large change's direction, and not its size. The other quantities are unchecked. No measured shift was compared for Nb. Measured with Y alone, in other stacks: −0.14 V for 0.1 nm of its oxide, and −0.22 V for 0.7 nm (Zheng et al., IEEE Transactions on Electron Devices, 2022).", "limits": "There is no silicon channel, gate metal or fixed charge, and the layer was put at the interface by hand. The potentials have no explicit long-range electrostatics. PET-MAD's energies favour large dipoles more than r²SCAN's do, so it probably exaggerates differences between layers. The slab's free faces can set its gap. The melt's height is fixed by an assumed volume for each oxide, which the added thickness mostly repeats.", "note": "This is one small glass. Its step scatters from glass to glass by 0.6 to 1.2 V, depending on the layer, so only the mean of many is a prediction. A state's shares are as the DFT code divides it among the atoms, and another division would give other shares.", "zero_of_the_shifts": "The blank only adds HfO₂ to HfO₂, which should shift nothing, yet its vacuum step lies 0.26 ± 0.05 V from that of the stack with no layer, for an unknown cause. So the zero of these shifts is unsure by about that much, and those from the blank were mostly more negative than the measured ones. This layer's mean shift is negative from the blank and positive from the stack with no layer, so the calculation doesn't show which way it moves a threshold.", "threshold_shift_of_all_cells_V": {"mean": -0.268, "standard_error": 0.062, "cells": 126, "mean_from_the_stack_with_no_layer": 0.007}, "r2SCAN": {"vacuum_step_hafnia_less_silica_eV": -2.651, "slab_gap_eV": 2.424, "highest_filled_state_shares": {"Si": 0.03, "O": 0.95, "Hf": 0.0, "Nb": 0.0, "Y": 0.01}, "lowest_empty_state_shares": {"Si": 0.0, "O": 0.32, "Hf": 0.06, "Nb": 0.61, "Y": 0.01}, "threshold_shift_V": 0.734, "largest_force_left_eV_per_angstrom": 0.053, "dopants": {"Nb": {"effective_coordination_number": 4.52, "oxygen_bond_angstrom": 1.913, "share_of_its_oxygens_on_Si": 0.28, "share_of_its_oxygens_on_Hf": 0.72}, "Y": {"effective_coordination_number": 5.34, "oxygen_bond_angstrom": 2.191, "share_of_its_oxygens_on_Si": 0.27, "share_of_its_oxygens_on_Hf": 0.64}}, "Si_O_Si_bridges": 41, "oxygens_on_one_Si": 14, "O_O_bonds": 0}, "structure_from_the_learned_potentials": {"cell_angstrom": [10.5, 10.5, 29.0], "elements": "Si Si O O Si O Si O O O O O Si O O O Si O O O O Si O O Si O O O O O Si O O O O O O Si O O Si O O O Si O O O O O O Si O Si O O O Si O Si Si O Si Si Si Si Si O Si O Si O O O O Hf O Hf O O Hf O O Hf Hf Hf O Hf Hf O Hf O O O O O O O O Hf Hf O O O Hf Hf O Hf O O O O O Hf O O Hf Hf O O O Hf O O O O O Hf O O O Hf Hf O O O O Hf Hf Hf O O O O O O O Nb O O O O O O O O Y O Nb O O O O O O Nb Nb Nb Y Nb", "tags": "11101100101010010100111100111001100011101110011100100000011110100000011022212222111112112111122221212221221222112112221111211121112221221121212111111111111111111111111111", "positions_angstrom": [[0.192, 5.991, 12.554], [8.995, 3.612, 12.076], [9.581, 8.084, 9.57], [8.092, 8.083, 7.597], [0.048, 1.946, 8.668], [0.458, 9.874, 10.809], [3.524, 4.917, 7.623], [3.116, 3.634, 6.678], [2.65, 0.616, 10.36], [4.098, 6.416, 5.131], [4.376, 3.59, 11.509], [0.769, 2.7, 5.702], [1.206, 0.789, 11.043], [2.774, 8.664, 6.101], [2.64, 6.227, 7.264], [7.703, 1.746, 9.52], [5.498, 5.743, 5.763], [0.392, 2.005, 10.292], [1.29, 6.825, 5.175], [4.812, 10.078, 5.695], [2.859, 8.425, 10.246], [4.777, 3.576, 9.906], [10.406, 4.384, 12.438], [4.941, 9.96, 10.472], [6.309, 0.128, 5.889], [5.06, 5.32, 7.27], [2.739, 8.153, 12.989], [4.033, 6.411, 11.557], [3.555, 4.374, 9.147], [6.863, 2.955, 7.332], [2.055, 2.389, 6.658], [5.162, 2.155, 9.147], [1.411, 6.444, 11.568], [10.346, 6.828, 7.516], [1.585, 2.335, 8.216], [8.13, 5.674, 8.61], [10.486, 1.01, 16.418], [7.909, 1.111, 11.006], [6.547, 0.991, 11.842], [6.619, 6.899, 5.707], [9.727, 2.384, 15.817], [1.371, 0.868, 12.67], [7.126, 6.516, 10.964], [3.594, 10.123, 8.13], [2.75, 7.057, 5.87], [8.574, 4.255, 10.659], [6.119, 4.439, 9.77], [8.413, 10.108, 10.666], [6.418, 1.572, 5.13], [9.166, 7.465, 5.275], [1.342, 9.367, 14.954], [3.431, 10.082, 6.524], [10.021, 4.987, 5.765], [7.791, 7.989, 5.99], [2.642, 0.963, 6.16], [6.151, 4.342, 5.156], [6.517, 0.387, 7.474], [2.724, 7.432, 11.542], [10.008, 0.343, 8.576], [3.501, 9.872, 9.753], [5.514, 10.235, 11.972], [9.66, 3.036, 7.685], [7.454, 5.261, 10.058], [9.029, 7.041, 8.436], [10.364, 6.546, 5.905], [6.956, 3.012, 5.699], [6.589, 1.735, 8.36], [8.534, 3.008, 5.303], [9.867, 3.431, 6.11], [7.895, 3.895, 13.188], [9.717, 9.686, 9.792], [7.341, 9.453, 5.437], [5.969, 7.553, 23.864], [8.362, 9.302, 21.857], [3.162, 0.552, 23.811], [5.514, 3.986, 18.359], [5.64, 2.303, 22.053], [9.778, 0.549, 22.342], [5.969, 0.553, 23.864], [3.112, 9.304, 21.855], [2.411, 7.467, 14.831], [0.701, 6.145, 14.216], [4.421, 5.874, 18.257], [0.191, 3.853, 18.59], [5.232, 7.546, 17.4], [7.113, 9.302, 23.441], [1.793, 7.322, 19.546], [0.278, 0.561, 18.549], [4.527, 7.553, 22.337], [6.116, 4.694, 16.657], [2.941, 9.229, 19.713], [9.62, 7.548, 16.408], [8.575, 5.496, 15.2], [5.64, 5.802, 22.052], [3.111, 2.304, 21.855], [0.72, 0.549, 23.867], [3.111, 5.806, 21.855], [8.168, 2.687, 15.794], [8.41, 4.053, 23.816], [8.321, 5.911, 19.754], [1.865, 5.8, 23.442], [5.969, 4.054, 23.866], [0.39, 9.301, 22.054], [4.186, 0.662, 20.125], [7.114, 5.802, 23.442], [1.865, 2.3, 23.442], [2.642, 1.546, 15.14], [7.114, 2.302, 23.443], [0.719, 4.051, 23.87], [3.16, 4.052, 23.81], [6.807, 7.48, 16.123], [4.196, 7.59, 20.316], [8.361, 2.304, 21.858], [7.0, 4.113, 14.941], [1.471, 9.408, 18.183], [3.161, 7.553, 23.813], [9.777, 7.55, 22.342], [4.528, 4.053, 22.338], [4.285, 9.136, 18.234], [9.425, 2.27, 18.366], [9.535, 4.039, 20.237], [3.157, 5.863, 19.819], [0.389, 5.8, 22.055], [7.059, 4.325, 19.669], [6.955, 9.555, 17.74], [9.577, 7.621, 20.114], [0.389, 2.301, 22.057], [7.978, 2.27, 19.748], [4.281, 3.984, 20.216], [1.788, 0.585, 20.016], [0.721, 7.55, 23.867], [1.866, 9.299, 23.441], [9.777, 4.05, 22.343], [7.11, 7.398, 19.225], [8.41, 7.553, 23.817], [8.41, 0.551, 23.815], [6.982, 0.474, 19.944], [8.043, 9.296, 19.659], [4.529, 0.554, 22.339], [0.308, 7.739, 18.211], [5.64, 9.303, 22.051], [9.516, 0.467, 20.179], [8.361, 5.804, 21.857], [8.231, 9.513, 14.765], [5.18, 3.202, 14.258], [1.372, 6.676, 16.698], [6.669, 2.35, 18.227], [1.112, 0.66, 14.526], [9.417, 9.374, 18.099], [1.847, 4.234, 19.672], [4.011, 7.673, 15.898], [5.322, 0.736, 15.877], [6.092, 8.95, 12.654], [4.033, 2.463, 18.197], [8.949, 1.989, 11.868], [6.014, 5.674, 13.667], [7.394, 7.326, 12.874], [10.303, 2.1, 14.322], [10.237, 5.759, 15.842], [10.496, 3.823, 16.407], [3.206, 5.547, 14.021], [9.463, 6.962, 12.545], [9.792, 5.707, 18.193], [4.404, 0.429, 13.011], [1.48, 2.244, 18.33], [2.906, 2.258, 19.708], [4.458, 1.497, 14.531], [4.469, 5.085, 12.809], [5.447, 0.576, 18.194], [8.104, 8.788, 16.342]]}, "structure_after_r2SCAN": {"cell_angstrom": [10.5, 10.5, 29.0], "elements": "Si Si O O Si O Si O O O O O Si O O O Si O O O O Si O O Si O O O O O Si O O O O O O Si O O Si O O O Si O O O O O O Si O Si O O O Si O Si Si O Si Si Si Si Si O Si O Si O O O O Hf O Hf O O Hf O O Hf Hf Hf O Hf Hf O Hf O O O O O O O O Hf Hf O O O Hf Hf O Hf O O O O O Hf O O Hf Hf O O O Hf O O O O O Hf O O O Hf Hf O O O O Hf Hf Hf O O O O O O O Nb O O O O O O O O Y O Nb O O O O O O Nb Nb Nb Y Nb", "tags": "11101100101010010100111100111001100011101110011100100000011110100000011022212222111112112111122221212221221222112112221111211121112221221121212111111111111111111111111111", "positions_angstrom": [[0.197, 6.144, 12.42], [9.056, 3.72, 12.022], [9.565, 8.103, 9.563], [8.092, 8.083, 7.597], [0.043, 1.946, 8.638], [0.542, 9.866, 10.727], [3.524, 4.917, 7.623], [3.116, 3.634, 6.678], [2.721, 0.67, 10.363], [4.098, 6.416, 5.131], [4.326, 3.598, 11.508], [0.769, 2.7, 5.702], [1.241, 0.802, 10.974], [2.774, 8.664, 6.101], [2.64, 6.227, 7.264], [7.731, 1.759, 9.496], [5.498, 5.743, 5.763], [0.372, 1.997, 10.264], [1.29, 6.825, 5.175], [4.812, 10.078, 5.695], [2.896, 8.475, 10.152], [4.762, 3.55, 9.908], [10.45, 4.532, 12.356], [4.998, 9.967, 10.456], [6.309, 0.128, 5.889], [5.06, 5.32, 7.27], [2.766, 8.274, 12.864], [4.021, 6.454, 11.476], [3.563, 4.368, 9.145], [6.863, 2.955, 7.332], [2.055, 2.389, 6.658], [5.158, 2.128, 9.156], [1.418, 6.556, 11.437], [10.346, 6.828, 7.516], [1.585, 2.335, 8.216], [8.13, 5.674, 8.61], [10.532, 1.346, 16.272], [7.965, 1.182, 10.995], [6.582, 1.07, 11.805], [6.619, 6.899, 5.707], [9.781, 2.699, 15.61], [1.356, 0.928, 12.597], [7.055, 6.496, 10.914], [3.594, 10.123, 8.13], [2.75, 7.057, 5.87], [8.628, 4.3, 10.59], [6.132, 4.366, 9.796], [8.51, 10.183, 10.712], [6.418, 1.572, 5.13], [9.166, 7.465, 5.275], [1.364, 9.544, 14.868], [3.431, 10.082, 6.524], [10.021, 4.987, 5.765], [7.791, 7.989, 5.99], [2.642, 0.963, 6.16], [6.151, 4.342, 5.156], [6.517, 0.387, 7.474], [2.742, 7.509, 11.441], [10.012, 0.343, 8.54], [3.553, 9.92, 9.734], [5.579, 10.295, 11.936], [9.66, 3.036, 7.685], [7.442, 5.244, 10.024], [9.029, 7.041, 8.436], [10.364, 6.546, 5.905], [6.956, 3.012, 5.699], [6.589, 1.735, 8.36], [8.534, 3.008, 5.303], [9.867, 3.431, 6.11], [7.942, 4.122, 13.092], [9.747, 9.7, 9.772], [7.341, 9.453, 5.437], [5.991, 7.96, 23.628], [8.383, 9.709, 21.621], [3.183, 0.959, 23.576], [5.579, 4.394, 18.155], [5.662, 2.71, 21.817], [9.8, 0.956, 22.106], [5.99, 0.96, 23.629], [3.134, 9.711, 21.619], [2.445, 7.663, 14.717], [0.689, 6.391, 14.069], [4.557, 6.304, 18.058], [0.241, 4.251, 18.355], [5.38, 7.993, 17.145], [7.134, 9.709, 23.206], [1.835, 7.691, 19.282], [0.31, 0.952, 18.363], [4.549, 7.96, 22.102], [6.301, 5.124, 16.516], [2.96, 9.604, 19.463], [9.628, 7.939, 16.163], [8.531, 5.833, 14.972], [5.662, 6.209, 21.816], [3.133, 2.711, 21.619], [0.741, 0.956, 23.632], [3.133, 6.213, 21.62], [8.211, 2.949, 15.646], [8.431, 4.46, 23.58], [8.362, 6.262, 19.525], [1.886, 6.207, 23.207], [5.99, 4.461, 23.63], [0.411, 9.708, 21.819], [4.23, 1.074, 19.899], [7.136, 6.209, 23.207], [1.886, 2.707, 23.206], [2.664, 1.69, 14.99], [7.135, 2.708, 23.207], [0.741, 4.458, 23.634], [3.181, 4.459, 23.575], [6.845, 8.028, 15.682], [4.226, 8.003, 20.091], [8.383, 2.711, 21.622], [6.986, 4.318, 14.796], [1.458, 9.784, 17.987], [3.183, 7.96, 23.578], [9.798, 7.957, 22.107], [4.55, 4.46, 22.102], [4.279, 9.525, 17.992], [9.476, 2.662, 18.176], [9.598, 4.454, 20.01], [3.233, 6.273, 19.564], [0.411, 6.207, 21.82], [7.094, 4.698, 19.485], [6.89, 9.78, 17.562], [9.604, 8.003, 19.881], [0.41, 2.708, 21.822], [8.017, 2.628, 19.523], [4.321, 4.389, 19.984], [1.839, 0.985, 19.79], [0.742, 7.957, 23.631], [1.887, 9.706, 23.206], [9.798, 4.457, 22.108], [7.134, 7.731, 19.02], [8.432, 7.96, 23.581], [8.432, 0.958, 23.579], [7.026, 0.823, 19.694], [8.052, 9.624, 19.441], [4.55, 0.961, 22.104], [0.33, 8.108, 17.975], [5.661, 9.71, 21.816], [9.542, 0.86, 19.971], [8.383, 6.212, 21.622], [8.519, 10.29, 14.77], [5.186, 3.364, 14.2], [1.362, 6.965, 16.53], [6.703, 2.728, 18.024], [1.08, 0.832, 14.436], [9.398, 9.765, 17.884], [1.904, 4.65, 19.407], [4.056, 7.975, 15.736], [5.362, 0.911, 15.717], [6.21, 9.057, 12.661], [4.082, 2.86, 17.962], [8.955, 2.096, 11.876], [5.946, 5.788, 13.586], [7.392, 7.331, 12.778], [10.388, 2.402, 14.149], [10.166, 6.097, 15.656], [10.5, 4.161, 16.197], [3.178, 5.681, 13.975], [9.463, 7.107, 12.374], [9.767, 6.071, 17.94], [4.428, 0.484, 12.93], [1.518, 2.637, 18.11], [2.956, 2.664, 19.456], [4.462, 1.635, 14.378], [4.41, 5.152, 12.752], [5.488, 0.939, 17.992], [8.18, 9.26, 16.121]]}, "run_times": ["melt and quench of 2 cells with the learned potential PET-MAD, 64 runs (170 atoms): 3,307 to 7,091 s each on 4 vCPUs (AMD EPYC, Intel Xeon).", "r²SCAN relaxation, 127 runs (170 atoms): 112 to 1,051 s each on 16 vCPUs (AMD EPYC, Intel Xeon).", "HSE06 single point, 4 runs (170 atoms): 429 to 949 s each on 16 vCPUs (AMD EPYC, Intel Xeon)."]}